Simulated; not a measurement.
{"formula": "ZnMnTa2O8", "space_group": "C2", "property": "electric field gradients and quadrupole couplings", "method": {"name": "r²SCAN+U (U = 1.7 eV on Mn)", "program": "dft", "known_error": "In our tests on 74 crystals, none a known magnet or with a U, 83 quadrupole couplings lay typically 10% from the measured ones, but small ones can be far off, and in four salts with nearly degenerate d orbitals Fe's Mössbauer splittings were mostly 1.6 to 3 times too large."}, "notes": ["The gradients are for atoms at rest. Vzz is the tensor's principal value of largest size. A coupling is the size of eQVzz/h, for the isotope's tabulated quadrupole moment Q (Stone, IAEA, INDC(NDS)-0833, 2021). A site's number counts its element's sites in the structure's order.", "Spin–orbit coupling is left out, which can move the gradients at and beside Ta. In our tests it moved some heavy elements' by next to nothing, and Bi's in Bi₂Se₃ by over half.", "The gradients are those of the magnetic state, whose order, uneven filling of the orbitals or slight distortion can give a site a gradient or an asymmetry that the structure's symmetry forbids. Where it makes a site's atoms differ, the largest is given. An NQR line leaves out the hyperfine field of that order, which would split it.", "The remaining notes are on the crystal's structure and ground state.", "In our tests on oxides, the gap in r²SCAN with a U missed measured ones by 0.5 eV on average, and was about as often too wide as too narrow.", "r²SCAN+U can choose the wrong magnetic order, or give one to a crystal that really has none."], "caution": "Some of these results are doubtful; see the notes after them.", "structure": {"cell": {"a": 19.65, "b": 5.599, "c": 4.931, "beta": 105.39}, "sites": [["Zn", "4c", 0.242, 0, 0.2231], ["Mn", "2a", 0, 0.9615, 0], ["Mn", "2b", 0, 0.6627, 0.5], ["Ta", "4c", 0.1248, 0.5047, 0.103], ["Ta", "4c", 0.1214, 0.123, 0.5951], ["O", "4c", 0.0543, 0.7081, 0.2311], ["O", "4c", 0.0539, 0.9176, 0.733], ["O", "4c", 0.0594, 0.188, 0.2158], ["O", "4c", 0.0606, 0.4441, 0.72], ["O", "4c", 0.1694, 0.416, 0.4886], ["O", "4c", 0.1694, 0.2137, 0.9844], ["O", "4c", 0.1874, 0.9359, 0.516], ["O", "4c", 0.1926, 0.6946, 1.028]], "relaxed_in": "r²SCAN+U (U = 1.7 eV on Mn)", "starting_structure": "a calculated one from the Materials Project"}, "values": {"sites": {"Zn": {"Vzz_1e21_V_per_m2": 5.53, "asymmetry": 0.9, "isotope": "67Zn", "quadrupole_coupling_size_MHz": 16.3, "highest_NQR_line_MHz": 4.39}, "Mn1": {"Vzz_1e21_V_per_m2": 1.78, "asymmetry": 0.1, "Vzz_axis": "towards a neighbouring O", "isotope": "55Mn", "quadrupole_coupling_size_MHz": 14.2, "highest_NQR_line_MHz": 4.25}, "Mn2": {"Vzz_1e21_V_per_m2": 2.54, "asymmetry": 0.15, "Vzz_axis": "towards a neighbouring O", "isotope": "55Mn", "quadrupole_coupling_size_MHz": 20.3, "highest_NQR_line_MHz": 6.06}, "Ta1": {"Vzz_1e21_V_per_m2": 24.8, "asymmetry": 0.24, "isotope": "181Ta", "quadrupole_coupling_size_MHz": 1904, "highest_NQR_line_MHz": 406}, "Ta2": {"Vzz_1e21_V_per_m2": 25.1, "asymmetry": 0.23, "isotope": "181Ta", "quadrupole_coupling_size_MHz": 1926, "highest_NQR_line_MHz": 410}, "O1": {"Vzz_1e21_V_per_m2": -7.65, "asymmetry": 0.29, "isotope": "17O", "quadrupole_coupling_size_MHz": 4.73, "highest_NQR_line_MHz": 1.4}, "O2": {"Vzz_1e21_V_per_m2": -7.16, "asymmetry": 0.36, "isotope": "17O", "quadrupole_coupling_size_MHz": 4.43, "highest_NQR_line_MHz": 1.3}, "O3": {"Vzz_1e21_V_per_m2": 8.45, "asymmetry": 0.61, "isotope": "17O", "quadrupole_coupling_size_MHz": 5.23, "highest_NQR_line_MHz": 1.48}, "O4": {"Vzz_1e21_V_per_m2": 8.37, "asymmetry": 0.64, "isotope": "17O", "quadrupole_coupling_size_MHz": 5.18, "highest_NQR_line_MHz": 1.46}, "O5": {"Vzz_1e21_V_per_m2": -4.1, "asymmetry": 0.86, "isotope": "17O", "quadrupole_coupling_size_MHz": 2.54, "highest_NQR_line_MHz": 0.686}, "O6": {"Vzz_1e21_V_per_m2": -4.07, "asymmetry": 0.67, "isotope": "17O", "quadrupole_coupling_size_MHz": 2.52, "highest_NQR_line_MHz": 0.704}, "O7": {"Vzz_1e21_V_per_m2": 2.39, "asymmetry": 0.53, "isotope": "17O", "quadrupole_coupling_size_MHz": 1.48, "highest_NQR_line_MHz": 0.423}, "O8": {"Vzz_1e21_V_per_m2": 2.8, "asymmetry": 0.69, "isotope": "17O", "quadrupole_coupling_size_MHz": 1.73, "highest_NQR_line_MHz": 0.483}}}, "ground_state": {"method": "r²SCAN+U", "program": "dft", "energy_above_hull_meV_per_atom": 70, "magnetic_order": "ferromagnetic", "kind_of_order_is_decided_in_this_method": false}, "notes_on_the_results": {"notes": ["By Löwdin's projections, Mn1's d orbitals hold 4.93 electrons, and dxy + dx²−y² − (dxz + dyz)/2 − dz² is +0.04, with z along the axis of Vzz; Mn2's d orbitals hold 4.94 electrons, and dxy + dx²−y² − (dxz + dyz)/2 − dz² is +0.05, with z along the axis of Vzz. These counts move charge from anions to cations, so they compare only between sites with like neighbours, and to about 0.03 electron. A positive imbalance makes Vzz more positive, but uneven p orbitals, which aren't counted, often outweigh it.", "Where the asymmetry is near 1, Vzz's sign and axis say little.", "The remaining notes are on the crystal's structure and ground state.", "The crystal's relaxation moved far from the starting structure.", "The magnetic order is undecided, since the lowest states are too close to rank with confidence.", "The gap depends on the order: in r²SCAN+U and on the same k-points, another state, with opposed spins and no net moment, has a gap that is 0.08 eV wider."]}, "run_times": {"this_property": ["r²SCAN+U single point with electric field gradients (24 atoms, 160 k-points, spin-polarised): 38 s on 16 vCPUs (AMD EPYC).", "r²SCAN+U single point (24 atoms, 160 k-points, spin-polarised): 36 s on 16 vCPUs (AMD EPYC).", "Together these used 20 vCPU-minutes."]}}